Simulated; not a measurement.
{"title": "Selective deposition: AlMe₂(OiPr) [isopropoxodimethylaluminium] on a layer of the inhibitor SiMe₃(NMe₂) [(dimethylamino)trimethylsilane] on bare Ru(0001)", "layer": {"each_molecule_binds_by": "SiMe₃(NMe₂) → SiC₅H₁₄N* + ½ H₂", "molecules_in_the_full_cell": 3, "molecules_per_nm2": 1.9, "note": "The layer is taken as given here, whether or not it would form and last at a process's temperature."}, "notation": "A star marks what is bound to the surface, and an inhibitor's group is written as its formula in square brackets.", "series": [{"series": "Selective deposition: AlMe₂(OiPr) [isopropoxodimethylaluminium] on a layer of SiMe₃(NMe₂) [(dimethylamino)trimethylsilane] on each surface", "what_changes": "the surface"}, {"series": "Selective deposition: each precursor on a layer of SiMe₃(NMe₂) [(dimethylamino)trimethylsilane] on bare Ru(0001)", "what_changes": "the precursor"}, {"series": "Selective deposition: AlMe₂(OiPr) [isopropoxodimethylaluminium] on a layer of each inhibitor on bare Ru(0001)", "what_changes": "the inhibitor"}], "method": {"slab": "The slab was cut from the bulk crystal, with 4 atomic layers. The lowest 2 are held at the bulk's places. Its pattern was then repeated in a wider cell. Learned potentials proposed the layer's packing. For this record DFT relaxed all but the 50 held atoms of the slab's 163 (Ru₁₀₀Si₃C₁₅H₄₂N₃), in a periodic cell of 13.49 by 13.49 Å at 120° (1.57 nm²) that is 27.5 Å high. Those atoms and that height are the full layer's.", "dft": "Plane-wave PAW DFT, with a cutoff of 540 eV (around which the plane waves fade out), a 2×2 mesh of k-points shifted from Γ by 0.5 and 0.5 of a step, Gaussian smearing of 0.2 eV and a dipole correction. Each gas is one molecule in a box, at the same cutoff. Structures were converged on r²SCAN+rVV10's own forces, to 0.05 eV/Å, or at worst 0.1, unless a doubt says otherwise, by our optimiser, in which a learned potential only chooses the next point. Each energy is then a single point with a search for lower electronic states, magnetic ones included. The values in optB88-vdW and rev-vdW-DF2 are such single points on r²SCAN+rVV10's structures, and not those methods' own minima or saddles.", "search": "The structures were proposed by the potential PET-MAD (PET-MAD-S 1.6, learned from r²SCAN without spin), with D3(BJ) added. For binding, the whole precursor was dropped on the layer from up to 32 starts, and the lowest were briefly annealed with the layer. A reaction's own start counts as bound too, unless the potential's way in to it has a hump that would hinder it. A lower start behind such a hump is noted, or listed as a reaction if it binds by over 1.8 eV. Each search's energies count from the lowest, in DFT, of a few forms of the layer alone, among them any lower one that it had itself made. These reactions were searched, unless a note says otherwise: the sort that is fastest on the clean face and up to two others, at the roomiest places that the layer leaves, and the likeliest of a few sorts of attack on the inhibitor. For each, the precursor was lowered into the layer from up to 32 starts, held with its bonds half made, and annealed. The lowest structures were climbed to saddles, or scanned along those bonds. Where the top was low, the precursor was also drawn back out by stages, to look for a higher point on its way in. DFT then converged the best path's top and its products, but didn't follow the path between them. A saddle has a negative curvature in DFT along the reacting bonds, and may have soft unstable motions besides. Where none was reached, the top is a structure that springs held, without the springs' energy, which can lie above or below the true saddle. Where the way in has a top too, the values are for the one whose free energy at 500 K is estimated to be higher, and each rate takes whichever is higher by its own method and temperature. A second learned potential also annealed some of the best structures, and its structure is used where DFT found that clearly lower. A lower pose or path, or another reaction altogether, may exist.", "warnings": "The optimiser's points go through the program's interface for dynamics, which can warn of a trajectory's energy whenever the search jumps to an unrelated structure. A real change of electronic state at a given structure shows against its single point, and is then listed as a doubt.", "states": "All of these are r²SCAN+rVV10's, unless a key names another method. An atom's number is its place in the cell, and a bonded neighbour is any atom within about 1.3 times the sum of the covalent radii, which at a saddle can be a mere contact. Energies count from the surface before the step, with any arriving gas far away. The dipole is the whole cell's, and is positive where its positive end is on top. The room above a site is the mean distance to the inhibitors' nearest heavy atom from points 1.5, 3 and 4.5 Å above it, each counted up to 6 Å. Positions are those of the precursor and the atoms that hold it, with the vacuum along +z.", "rates": "Rates are by transition-state theory, from each named method's energies on r²SCAN+rVV10's structures, with a value for each temperature. The spread is the range of the methods' logarithms. rev-vdW-DF2 and optB88-vdW are close kin, so their agreement shows little. Gases are ideal, with their translation, rigid rotation, symmetry number and spin. Estimated vibrations come from a rule of ours, which turns a gas's rigid motions into soft vibrations and is fitted to calculated ones, so their prefactors are only typical ones. On 919 calculated states, most of them outside that fit, it misses the free energy's thermal part by 12% on average (about 13-fold in a rate at 280 °C), and by far more with bulky ligands, so it's shifted to match a like calculated state where there is one. For a bulky precursor that is bonded or reacting on an insulator's layer, that shift instead comes from fits of ours to how tightly its structure is held, made on about 4,000 calculated states. With each face left out in turn, they miss those states' thermal part by 5% on average (about threefold in a rate at 250 °C). They're less sure in the most crowded states, and at a top that is no saddle. On a conductor's layer the same fits are used, and are less sure, since they were made on insulators. They're corrected there by half of their mean miss on the clean face, for that precursor or else for others. Every site is taken to cover 0.2 nm², to match the calculated one, to ignore its neighbours and to trap each molecule that strikes it while it's empty. Desorption follows from that by detailed balance. “At once” marks a constant over kT/h, about 10¹³ s⁻¹, where this theory fails and no spread is given. A reaction's rate is how fast an unreacted site is converted for good, if that were its only reaction. A product can fall back until its by-product leaves, or until a further step uses it up, which is assumed to take a second. Only the time that a site spends unreacted is counted, so a rate can exceed that step's. The rate includes the wait for a molecule, so it can't exceed the collisions, and methods that all reach that limit may still differ on the barrier. Tunnelling, other conformers and a weakly bound molecule's free gliding are left out, so the spread isn't the whole error. These are single steps on an ideal face, and not rates of growth."}, "known_errors": ["This method's transition states missed our check against measurements: r²SCAN+rVV10 put 18 of 19, mostly of small molecules on silicon and metals, lower against the gas than experiments do, and was off by 0.38 eV on average (76% of their mean size, or 3.7 decades in a rate at 250 °C), and rev-vdW-DF2 by 0.30 eV (59%). A second check judged r²SCAN+rVV10's mean errors by pass marks that we fixed beforehand. Its measurements are mostly of small molecules, and its desorptions mostly of weakly bound ones, near 200 K. The 55 free-energy barriers to desorption from metals were 22% off, mostly too high, which passes, but is no better than guessing one value for all (rev-vdW-DF2 was 30% off, mostly too low, and misses). Without Au and Ag r²SCAN+rVV10's error is 32%, which would miss. The 31 on bare oxides and graphite were 18% off, which passes (rev-vdW-DF2 was 29% off, and misses). The 20 prefactors of desorption were 1.5 decades off, mostly too high, which only just passes, but is no better than guessing one value for all. The 16 free-energy barriers to a first reaction on metals were 26% off, mostly too low, which misses (rev-vdW-DF2 was 26% off, mostly too low, and misses). The 14 free-energy barriers to a layer's decomposition on metals were 51% off, mostly too high, which misses, and is no better than guessing one value for all (rev-vdW-DF2 was 50% off, and misses). The worst was four times too high, in a perfect layer that left its fragments no free site, and 3 more layers gave no value. The 10 chances that a precursor reacts at a collision were 4.2 decades off, too high in 8, which misses, and is no better than guessing one value for all (rev-vdW-DF2 was 4.0 decades off, too high in 8, and misses). About half of those references are our estimates from the dose that saturates a face, whereas the calculation is for its best site. The 12 chances that H₂ or CH₄ reacts at a collision with a metal were 1.6 decades off, too high in 12, which passes (rev-vdW-DF2 was 1.0 decades off, too high in 10, and passes). The 43 full layers' densities were 27% off, which misses. On metals the outcome was right for 42 of 43 molecules that react on heating, and 18 of 27 that leave whole, which misses. Another 5 of its slowest cases hadn't ended. No rate was checked for a precursor of Mo, Ru or Hf, on a native oxide, or for any precursor on a layer.", "The layer is one packing in a small periodic cell, on an ideal slab, and a missing molecule repeats in every cell. A real layer has a range of gaps, and boundaries and dirt, and can spread aside to make room. A co-reactant can also change it, as by hydrolysing a silane's remaining ligands. So these numbers don't say whether a real film grows. No barrier in a layer has been checked against a measurement.", "Forty cases on layers were searched again, from another seed and with twice the effort. In r²SCAN+rVV10, 76 bound states moved by 0.06 eV on average (5% of the binding), and three were lower by 0.2 to 0.9 eV. 126 reactions' tops moved by 0.15 eV (13% of their mean distance from the gas's level): 12 were lower by 0.2 to 1.3 eV, and 14 higher by 0.2 to 1.0. So the fastest rate at 250 °C moved over a hundredfold on 17 of 75 faces. Both searches share their potentials and their rules for sites, and can miss the same path.", "Outside the rates, energies are electronic ones, extrapolated to no smearing, with no zero-point, thermal or entropy terms and no spin–orbit coupling. They hold for this slab and coverage, and the slab's size wasn't varied for this case.", "These are calculated steps on ideal slabs, and no forecast of whether or where a film grows, even where the methods agree. A rule that we built on such steps called 22 of 50 published cases of selective deposition rightly (44%), where always saying “no selectivity” gets 25."], "on_the_full_layer": {"the_layer_alone": {"room_above_the_roomiest_site_Å": 3.2, "work_function_eV": 3.06, "dipole_e_Å": 1.83}, "binding": {"doubts": ["Some of these results are doubtful; see the notes after them."], "value": {"quantity": "adsorption energy of the whole precursor, which is negative where it binds", "eV": {"r²SCAN+rVV10": -1.11, "optB88-vdW": -1.13, "rev-vdW-DF2": -0.83}, "agreement": "The slab's 3 methods with dispersion agree on the sign, and span 0.30 eV, or 27% of r²SCAN+rVV10's value."}, "held_by": "bonding of its Al to an inhibitor's N", "shortest_distances_Å": {"its Al to an inhibitor's N": 2.09}, "height_of_its_Al_above_the_undisturbed_layer's_highest_heavy_atom_Å": 0.9, "bader_charge_of_the_bound_molecule_e": -0.03, "notes_on_the_results": {"doubts": ["The search moved inhibitors by up to 2.4 Å across the face, and the energies include that. No barrier to those moves was calculated, so the layer may block more than this shows."]}}, "reactions": [{"sort": "scission of its Al–Me bond", "equation": "AlMe₂(OiPr) → AlMe(OiPr)* + Me*"}, {"sort": "an attack at the N that anchors the inhibitor, with a ligand going to the face's Ru", "equation": "[C₅H₁₄NSi]* + AlMe₂(OiPr) → Me* + [C₅H₁₄NSi]AlMe(OiPr)*", "outcome": "Its products didn't keep their bonds as DFT relaxed them."}], "not_searched": ["The clean face's reaction AlMe₂(OiPr) → C₅H₁₂AlO* + H*, by C–H scission wasn't searched here."], "rates": {"celsius": [150, 250, 350], "gas_pressure_Pa": 10, "log10_collisions_with_a_site_per_second": [4.4, 4.3, 4.3], "the_whole_molecule": {"vibrations": "estimated", "entropy_of_adsorption_J_per_mol_K_at_250_C_and_1_bar": -228, "desorption": {"log10_prefactor_per_second_at_250_C": 20.0, "arrhenius_activation_energy_eV_at_250_C": {"r²SCAN+rVV10": 1.05, "rev-vdW-DF2": 0.77, "optB88-vdW": 1.07}, "log10_rate_constant_per_second": {"r²SCAN+rVV10": [7.5, 9.9, 11.5], "rev-vdW-DF2": [10.8, 12.6, "at once"], "optB88-vdW": [7.2, 9.7, 11.3], "spread": [3.6, 2.9, null]}}, "log10_share_of_sites_taken_if_it_did_not_react": {"r²SCAN+rVV10": [-3.2, -5.6, -7.3], "rev-vdW-DF2": [-6.4, -8.3, -9.5], "optB88-vdW": [-2.8, -5.4, -7.0], "spread": [3.6, 2.9, 2.5]}}, "reactions": [{"equation": "AlMe₂(OiPr) → AlMe(OiPr)* + Me*"}]}}, "on_the_layer_with_one_molecule_missing": {"the_layer_alone": {"room_above_the_roomiest_site_Å": 5.8, "work_function_eV": 3.49, "dipole_e_Å": 1.47}, "binding": {"value": {"quantity": "adsorption energy of the whole precursor, which is negative where it binds", "eV": {"optB88-vdW": -2.06, "rev-vdW-DF2": -1.84}}, "held_by": "bonding of its Al to the face's Ru, bonding of its C to the face's Ru and bonding of its O to the face's Ru", "shortest_distances_Å": {"its C to the face's Ru": 2.24, "its Al to the face's Ru": 2.57}, "height_of_its_Al_above_the_undisturbed_layer's_highest_heavy_atom_Å": -2.5, "bader_charge_of_the_bound_molecule_e": 0.21}, "reactions": [{"sort": "scission of its Al–Me bond", "equation": "AlMe₂(OiPr) → AlMe(OiPr)* + Me*"}], "not_searched": ["No further reaction was searched, since in the learned potential the precursor reacts freely with the face itself."], "rates": {"celsius": [150, 250, 350], "gas_pressure_Pa": 10, "the_whole_molecule": {"vibrations": "estimated", "entropy_of_adsorption_J_per_mol_K_at_250_C_and_1_bar": -228, "desorption": {"log10_prefactor_per_second_at_250_C": 20.0, "arrhenius_activation_energy_eV_at_250_C": {"r²SCAN+rVV10": 2.21, "rev-vdW-DF2": 1.76, "optB88-vdW": 1.98}, "log10_rate_constant_per_second": {"rev-vdW-DF2": [-1.0, 3.0, 5.7], "optB88-vdW": [-3.6, 0.9, 4.0]}}, "log10_share_of_sites_taken_if_it_did_not_react": {"r²SCAN+rVV10": [0.0, 0.0, 0.0], "rev-vdW-DF2": [0.0, 0.0, -1.5], "optB88-vdW": [0.0, 0.0, -0.2], "spread": [0.0, 0.0, 1.5]}}, "reactions": [{"equation": "AlMe₂(OiPr) → AlMe(OiPr)* + Me*"}]}}, "run_times": ["annealing of the layer with the learned potential PET-MAD and D3(BJ), 2 runs (142 to 163 atoms): 579 to 764 s each on 16 vCPUs (Intel Xeon).", "search for the precursor's poses on the layer with the learned potential PET-MAD and D3(BJ), 2 runs (162 to 183 atoms): 538 to 645 s each on 16 vCPUs (Intel Xeon).", "search for the precursor's reaction in the layer with the learned potential PET-MAD and D3(BJ), 3 runs (162 to 183 atoms): 2,937 to 3,915 s each on 16 vCPUs (AMD EPYC).", "r²SCAN+rVV10 relaxation of a molecule in the DFT code, with the learned potential PET-MAD choosing the steps (20 atoms): 69 s on 8 vCPUs (Intel Xeon).", "r²SCAN+rVV10 single point of a molecule in the DFT code, with a search for lower electronic states (20 atoms): 40 s on 8 vCPUs (AMD EPYC).", "r²SCAN+rVV10 relaxation, with the learned potential PET-MAD choosing the steps, 14 runs (142 to 183 atoms): 132 to 3,560 s each on 16 vCPUs (AMD EPYC, Intel Xeon).", "anneals by molecular dynamics, and relaxations with a learned potential, and not DFT, 6 runs (162 to 183 atoms): 125 to 213 s each on one shared H100.", "r²SCAN+rVV10 single point, with a search for lower electronic states, 10 runs (142 to 183 atoms): 1,321 to 5,335 s each on 16 vCPUs (AMD EPYC, Intel Xeon).", "r²SCAN+rVV10 held relaxation, with the learned potential PET-MAD choosing the steps (183 atoms): 437 s on 16 vCPUs (AMD EPYC).", "r²SCAN+rVV10 search for a saddle in the DFT code, with the learned potential PET-MAD choosing the steps, 4 runs (162 to 183 atoms): 836 to 6,628 s each on 16 vCPUs (AMD EPYC, Intel Xeon).", "rev-vdW-DF2 single point, with a search for lower electronic states, 10 runs (142 to 183 atoms): 664 to 2,683 s each on 16 vCPUs (AMD EPYC, Intel Xeon).", "optB88-vdW single point, with a search for lower electronic states, 10 runs (142 to 183 atoms): 680 to 2,958 s each on 16 vCPUs (AMD EPYC, Intel Xeon).", "rev-vdW-DF2 single point of a molecule in the DFT code, with a search for lower electronic states (20 atoms): 150 s on 8 vCPUs (Intel Xeon).", "optB88-vdW single point of a molecule in the DFT code, with a search for lower electronic states (20 atoms): 40 s on 8 vCPUs (AMD EPYC)."]}